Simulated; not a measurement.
{"formula": "TiB2", "space_group": "P6/mmm", "property": "relaxed structure and ground state", "method": {"name": "r²SCAN", "program": "ABINIT 10.8.3", "in_general": "The crystal is relaxed with density functional theory in ABINIT, a plane-wave PAW code, using r²SCAN, a meta-GGA functional, with spin. DFT starts from a learned potential's guess (PET-MAD or PET-OMat) where that lies near the starting structure, and from the starting structure too where the guess goes far. A few collinear magnetic orders are tried wherever a moment survives, and the relaxation keeps the starting symmetry unless such an order lowers it. All this is at 0 K, for perfectly ordered crystals, without zero-point energy, spin–orbit coupling, a Hubbard U or long-range dispersion forces. ABINIT's PAW files are the JTH set, which was made with PBE."}, "values": {"volume_Å3_per_atom": 8.54, "density_g_per_cm3": 4.5, "formation_energy_eV_per_atom": -1.111, "band_gap_eV": 0.0, "magnetic_order": "none"}, "structure": {"cell": {"a": 3.028, "c": 3.228}, "sites": [["Ti", "1a", 0, 0, 0], ["B", "2d", "1/3", "2/3", 0.5]], "relaxed_in": "r²SCAN", "starting_structure": "a measured one from the Crystallography Open Database", "before_relaxation": {"space_group": "P6/mmm", "cell": {"a": 3.029, "c": 3.228}, "sites": [["Ti", "1a", 0, 0, 0], ["B", "2d", "1/3", "2/3", 0.5]]}}, "measured": ["Measured at an unlisted temperature: a = 3.029 Å and c = 3.228 Å (Möhr et al., Zeitschrift für anorganische und allgemeine Chemie, 1996; COD 2002799). The relaxed volume is 0.1% smaller."], "notes_on_the_results": {"notes": ["Relaxed TiB₂: space group P6/mmm, 3 atoms in the primitive cell, 8.54 Å³ per atom, 4.50 g/cm³", "Neighbours: Ti has 12 B at 2.38 Å and 8 Ti (6 at 3.03 and 2 at 3.23 Å). B has 3 B at 1.75 Å and 6 Ti at 2.38 Å.", "Formation energy: −1.111 eV per atom, from ω-Ti (space group P6/mmm, lower in r²SCAN than its usual form) and α-rhombohedral B (space group R-3m).", "Magnetism: no moments. No lower state came from starting with parallel spins.", "Band gap (r²SCAN): none, so it is a metal. Its electrons could fill whole bands, but these overlap the next by at least 0.78 eV. The density of states at the Fermi level, averaged over about 0.1 eV, is 0.12 per eV per atom."]}, "run_times": {"this_calculation": ["ABINIT, r²SCAN single point, 3 runs (3 atoms, light settings): from 21 s (1,210 k-points) to 49 s (1,210 k-points, spin-polarised) on 16 vCPUs (AMD EPYC), summing to 99 s.", "The learned potential PET-OMat, finite-difference Hessian to precondition DFT's relaxation, 2 runs (3 atoms): 14 s each on 4 vCPUs (Intel Xeon).", "ABINIT, r²SCAN relaxation, 2 runs (3 atoms, 2 steps): 34 s (900 k-points) and 69 s (5,100 k-points) on 16 vCPUs (AMD EPYC).", "ABINIT, r²SCAN single point with band energies (3 atoms, 2,028 k-points, bands at 317 k-points): 39 s on 16 vCPUs (AMD EPYC).", "Together these used 66 vCPU-minutes."]}}